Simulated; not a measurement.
{"step": "Rh(acac)(cod)* → Rh(CH3C(O)CHC(CH2)O)(cod)* + H*", "covered_by": "acac*, 2 in the cell, or 1.3 a nm²", "abbreviations": {"acac": "acetylacetonate, C5H7O2", "cod": "1,5-cyclooctadiene, C8H12"}, "face": "Rh(111)", "about": "Part of a network of reactions for the thermal atomic layer deposition of Rh on itself. The slab was cut from the crystal at rev-vdW-DF2's lattice (a = 3.811 Å), and is 6.6 Å thick, with its lowest 50% of atoms held. In rev-vdW-DF2's tests of this slab with Cl, CO and an adatom, a finer k-mesh than the energies' moved an energy of adsorption by up to 0.01 eV (0.6%), a wider cell (where the site was the same) by 0.04 eV (2.1%), and more held layers by 0.06 eV (3.0%), where the percentages are of those energies' mean size. The clean slab has no moment in rev-vdW-DF2, but r²SCAN+rVV10 has a magnetic state that is 3 meV an atom lower, which isn't used.", "method": "Plane-wave PAW DFT in our DFT code. rev-vdW-DF2 made the structures and vibrations, from starts that learned potentials proposed, and r²SCAN+rVV10, optB88-vdW and RPBE are single points on those structures. optB88-vdW is close kin to rev-vdW-DF2, so their agreement shows little. RPBE has no dispersion, so it binds large fragments too weakly, to the slab and to each other. A star marks what is adsorbed. Energies are electronic, with no zero-point energy unless they say so. PET-MAD ran with D3 dispersion. The slab is Rh100, with its lowest 50 atoms held, in a cell of 1.57 nm² by 25 Å, with a dipole correction. Its k-mesh is 2×2 shifted for structures and 3×3 for energies, which are extrapolated from a Gaussian smearing of 0.2 eV. Each energy had a search for lower electronic states. rev-vdW-DF2's also tested for a magnet, and the other methods have spin only where it found one. In a bond or a structure the slab's atoms are marked (s) and the layer's (l), and z is from the slab's highest atom under the layer alone. Atoms count as bonded within 1.22 times the sum of their covalent radii plus 0.1 Å, and hollows of different stacking aren't told apart. Wavenumbers are with the slab held still, so by the reduced mass the stretch of a bond to one of its atoms is too low, by up to about half where that atom is much the lighter. The layer is held still too, so the stretch of a heavy atom's bond to one of its light atoms can be several times too low. The layer's copies are spectators, and whatever the equation names is added to them. Every structure has that same count, which stay whole on the slab but are arranged anew, and its energy is taken against the layer alone, as its own search arranged it, which needn't be the lowest way. What is added can squeeze the spectators into the rest of a small cell, which can cost more than on a wide face at this coverage. Only a metal atom that is added, bare or in a complex, may bond to spectators, and not if one of its ligands is their like. Any other bond to one counts as another species, and so as another step. Whether such a layer would form, or last at a process's temperature, isn't tested here. Each reactant and product is at its lowest found, in a cell of its own with the whole layer. But Rh(acac)(cod)* was sought by landing the free molecule, so a lower form may lie behind a barrier. A path may pass through such a form, and the values still count from the given one.", "the_layer_alone_in_rev-vdW-DF2": {"copies_by_their_bonds": {"C to 1 Rh (×3); O to 1 Rh; O to 2 Rh": 2}}, "search": "The learned potential PET-MAD began 18 scans and 40 guesses with the bonds half made, tried tops in 64 further arrangements of the spectators, and refined the lowest. DFT tried 3 of its lowest paths, and a lower one may exist. Moves between sites, of the spectators too, are taken to be faster than the step.", "known_errors": ["Against 15 barriers of small molecules on Ru, Rh, Ir and NiAl, derived from measurements (three are those of functionals that match molecular beams, one of them RPBE), the mean absolute error was 0.41 eV (46% of the mean size) in rev-vdW-DF2, 0.50 (55%) in r²SCAN+rVV10, 0.35 (39%) in optB88-vdW and 0.16 (18%) in RPBE. On average rev-vdW-DF2 put the 7 from the gas 0.56 eV (77%) too low, the 5 splittings on the surface 0.29 eV (31%) too low and the 3 recombinations 0.28 eV (22%) too high. In rev-vdW-DF2, 29 differences between them of over 0.2 eV (0.87 on average) were 58% off, and 86% had the right sign. So rev-vdW-DF2 missed our pass mark (0.2 eV and 25%, with differences under 50% off and 85% right in sign). RPBE met it. Trends between faces are barely tested. No measured case had a halogen, a precursor or a large ligand, or was on Mo or a silicide.", "In all 26 whole reactions that were checked against tabulated enthalpies (of metal halides, carbonyls and RuO₄), all four methods put the way from the gaseous precursor to the film too far uphill, by a mean 1.6 to 1.9 eV a molecule (47% to 57% of the mean size). Their spread doesn't show this error, and how it's shared among the steps is unknown.", "That check is of clean faces. Among spectators only two values were checked, water's binding among O on Ru and CO's barrier to burning among O on Rh (with 0.44 of a layer, against the measured 0.5), and the mean absolute error was 0.18 eV (20% of the mean size) in rev-vdW-DF2, 0.33 (37%) in r²SCAN+rVV10, 0.18 (21%) in optB88-vdW and 0.27 (30%) in RPBE. These are too few for a pass.", "A lower arrangement may exist. A fragment that is no step's reactant has seldom had such a start.", "Of 161 random states and tops on covered faces, a search twice as long from another seed found one lower by over 0.1 eV for 29 (18%), by 1.12 eV at most, and only a higher one for 25. It found one for 1 of the 2 that had none.", "In 14 random cases with no spin in the narrower cells, VASP's r²SCAN+rVV10 gave the saddles' heights over their two ends within 0.008 eV of this program's on average (1.0% of their mean size), and 0.04 eV at worst."], "outcome": "The top is a saddle that was converged on DFT's forces, with a negative curvature along its mode. DFT relaxations from its two sides gave the structures before and after it. Those could stop at 0.05 eV/Å, so either may be a shelf and no true minimum.", "top_above_the_reactants_eV": {"covered": {"rev-vdW-DF2": 0.48, "r²SCAN+rVV10": 0.47, "optB88-vdW": 0.59, "RPBE": 0.65, "range": "0.18 eV, 33% of their mean size (0.12 eV without RPBE)"}, "clean": {"rev-vdW-DF2": 0.44, "r²SCAN+rVV10": 0.38, "optB88-vdW": 0.55, "RPBE": 0.55}}, "top_above_the_free_molecule_eV": {"covered": {"rev-vdW-DF2": -1.89, "r²SCAN+rVV10": -2.58, "optB88-vdW": -1.94, "RPBE": 2.03, "range": "4.61 eV, 218% of their mean size (0.69 eV without RPBE)", "signs": "differ, but only by RPBE's"}, "clean": {"rev-vdW-DF2": -2.24, "r²SCAN+rVV10": -2.99, "optB88-vdW": -2.2, "RPBE": 1.06}}, "rise_of_the_top_from_the_clean_face_eV": {"rev-vdW-DF2": 0.36, "r²SCAN+rVV10": 0.41, "optB88-vdW": 0.25, "RPBE": 0.97, "range": "0.72 eV, 145% of their mean size (0.16 eV without RPBE)", "signs": "agree"}, "rates": {"about": "By transition-state theory, at kT/h over the highest in free energy of the top and the two sides, with no tunnelling, diffusion or count of equivalent paths. Where two fragments meet, a constant is per site, and is to be multiplied by both coverages. The adsorbate's atoms vibrate harmonically on a rigid slab, with imaginary modes and those under 50 cm⁻¹ raised to that, which understates the entropy of what is loosely bound. They leave out the layer's own vibrations and the entropy of its arrangements. The products apart have no energy here, so no rise to them is counted.", "°C": [200, 300, 400], "forward": {"rev-vdW-DF2_zero_point_change_to_the_top_eV": -0.13, "rev-vdW-DF2_prefactor_over_the_top_at_300_°C_per_s": "3.9e+12", "log10_rate_constant_per_s": {"rev-vdW-DF2": [8.8, 9.5, 10.0], "r²SCAN+rVV10": [9.0, 9.7, 10.1], "optB88-vdW": [7.6, 8.5, 9.2], "RPBE": [7.0, 8.0, 8.7], "range": [2.0, 1.7, 1.4], "range_without_RPBE": [1.4, 1.2, 0.9]}}, "from_the_gas": {"about": "Of an ideal gas that is trapped at every collision, and then either leaves or takes this step, on 15 sites a nm². It assumes a free way to where the path begins, which may be a ready hole in the layer, so the real chance may be orders of magnitude lower.", "collisions_per_site_and_s_at_10_Pa": [4600.0, 4200.0, 3800.0], "log10_chance_per_collision_if_the_way_in_is_free": {"rev-vdW-DF2": [0.0, 0.0, 0.0], "r²SCAN+rVV10": [0.0, 0.0, 0.0], "optB88-vdW": [0.0, 0.0, 0.0], "RPBE": [-28.1, -24.5, -22.0], "range": [28.1, 24.5, 22.0], "range_without_RPBE": [0.0, 0.0, 0.0]}}}, "in_rev-vdW-DF2": {"apart": {"Rh(acac)(cod)*": "Rh to 2 Rh; C to 1 Rh (×3); O to 1 Rh (×2)", "H*": "H to 3 Rh"}, "along_the_path": {"before": {"eV_against_the_top_on_the_structures_mesh": -0.53, "parting_C2–H4_Å": 1.11, "bonded": "Rh to 2 Rh; C to 1 Rh (×3); O to 1 Rh (×2)"}, "top": {"eV_against_the_top_on_the_structures_mesh": 0.0, "parting_C2–H4_Å": 1.49, "bonded": "Rh to 2 Rh; C to 1 Rh (×4); H to 1 Rh; O to 1 Rh (×2)"}, "after": {"eV_against_the_top_on_the_structures_mesh": -0.7, "parting_C2–H4_Å": 2.52, "bonded": "Rh to 2 Rh; C to 1 Rh (×4); H to 3 Rh; O to 1 Rh (×2)"}}, "at_the_top": {"bonds_to_the_slab_Å": {"Rh1–Rh(s)": [3.05, 3.07], "C2–Rh(s)": [2.29], "H4–Rh(s)": [1.63], "C6–Rh(s)": [2.26], "O7–Rh(s)": [2.12], "C8–Rh(s)": [2.14], "C10–Rh(s)": [2.21], "O15–Rh(s)": [2.08]}, "own_bonds_Å": {"C2–C6": 1.49, "Rh1–O7": 2.1, "C6–O7": 1.36, "C6–C8": 1.44, "C8–C10": 1.48, "C10–C11": 1.51, "Rh1–O15": 2.09, "C10–O15": 1.39, "Rh1–C16": 2.12, "Rh1–C18": 2.13, "C16–C18": 1.41, "C18–C20": 1.51, "C20–C23": 1.54, "Rh1–C26": 2.13, "C23–C26": 1.52, "Rh1–C28": 2.11, "C26–C28": 1.41, "C28–C30": 1.51, "C16–C33": 1.52, "C30–C33": 1.54}, "bader_charge_e": -0.29, "bader_charges_e": {"Rh1": 0.65, "C2": -0.11, "C6": 0.52, "O7": -1.03, "C8": -0.1, "C10": 0.45, "C11": 0.01, "O15": -1.0, "C16": -0.07, "C18": -0.08, "C20": 0.03, "C23": 0.04, "C26": -0.09, "C28": -0.07, "C30": 0.06, "C33": 0.05}, "work_function_eV": {"the_layer_alone": 4.63, "with_it": 3.93}, "wavenumbers_cm-1": "888i 50 54 74 78 91 105 155 166 185 189 211 243 246 251 264 268 284 307 333 335 375 379 389 398 416 459 463 485 500 519 547 570 593 662 666 691 769 789 791 814 818 829 844 854 863 876 911 945 954 960 966 984 997 1002 1051 1059 1076 1087 1129 1141 1147 1160 1166 1185 1191 1216 1223 1268 1278 1284 1304 1316 1338 1340 1346 1379 1386 1393 1418 1419 1420 1422 1445 1452 1463 1855 2802 2858 2879 2881 2892 2901 2929 2947 2953 2960 2965 2985 3009 3017 3018 3047 3052 3057", "to_the_nearest_spectators_Å": ["H3–H(l) 1.88", "H5–O(l) 2.16"], "structure_Å": "Rh1 0.00 0.00 2.55; C2 -1.71 3.92 2.13; H3 -0.82 4.22 2.68; H4 -2.03 5.09 1.27; H5 -2.64 4.21 2.63; C6 -1.68 2.45 1.88; O7 -0.41 1.95 1.90; C8 -2.88 1.65 1.93; H9 -3.77 2.18 2.29; C10 -3.02 0.18 1.92; C11 -3.93 -0.40 2.99; H12 -3.46 -0.24 3.97; H13 -4.08 -1.47 2.83; H14 -4.91 0.10 2.98; O15 -1.86 -0.56 1.78; C16 1.11 0.79 4.16; H17 0.75 1.82 4.27; C18 1.99 0.51 3.09; H19 2.30 1.35 2.45; C20 2.92 -0.69 3.10; H21 3.70 -0.57 3.87; H22 3.45 -0.70 2.12; C23 2.19 -2.04 3.27; H24 2.64 -2.77 2.57; H25 2.34 -2.44 4.28; C26 0.70 -1.97 2.98; H27 0.35 -2.64 2.17; C28 -0.30 -1.58 3.90; H29 -1.31 -1.97 3.71; C30 -0.07 -1.11 5.32; H31 -1.01 -0.65 5.67; H32 0.12 -1.97 5.99; C33 1.06 -0.08 5.41; H34 2.03 -0.59 5.54; H35 0.92 0.56 6.30; Rh(s) -1.29 -0.28 -0.21; Rh(s) 1.41 -0.24 -0.17; Rh(s) -1.31 4.47 -0.05; Rh(s) -2.64 2.13 -0.14; Rh(s) 0.09 2.09 -0.16; Rh(s) -3.95 -0.20 -0.04; H(l) 0.41 5.63 2.41; O(l) -4.66 4.26 1.87"}}, "notes": ["In RPBE the reactant lies above the free molecule at this structure, so barriers and rates from that state mean little there."], "doubts": ["The barrier to getting through the layer from the gas has no estimate here, and may be what limits this step."], "run_times": ["a search for a fragment's layers with the learned potential PET-MAD (226 atoms): 5,466 s on 16 vCPUs (AMD EPYC).", "anneals by molecular dynamics, and relaxations with a learned potential, and not DFT (128 atoms): 128 s on one shared H100.", "relaxations with a learned potential, and not DFT (128 atoms): 2 s on one shared H100.", "rev-vdW-DF2 relaxation of a slab in our DFT code, 4 runs (128 atoms): 183 to 239 s each on 16 vCPUs (AMD EPYC).", "rev-vdW-DF2 single point on a slab in our DFT code, with a search for lower electronic states, 4 runs (128 to 163 atoms): 55 to 999 s each on 16 vCPUs (AMD EPYC).", "a search for a fragment's poses with the learned potential PET-MAD (135 atoms): 2,110 s on 16 vCPUs (AMD EPYC).", "a search for a step's saddles with the learned potential PET-MAD, 2 runs (135 to 163 atoms): 1,804 to 2,450 s each on 16 vCPUs (AMD EPYC, Intel Xeon).", "a search for a fragment's poses among spectators with the learned potential PET-MAD (163 atoms): 1,955 s on 16 vCPUs (AMD EPYC).", "rev-vdW-DF2 search for a saddle and its ends in our DFT code, with the learned potential PET-MAD choosing the steps (163 atoms): 2,706 s on 16 vCPUs (Intel Xeon).", "r²SCAN+rVV10 single point on a slab in our DFT code, with a search for lower electronic states, 2 runs (128 to 163 atoms): 434 to 611 s each on 16 vCPUs (AMD EPYC, Intel Xeon).", "optB88-vdW single point on a slab in our DFT code, with a search for lower electronic states, 2 runs (128 to 163 atoms): 114 to 255 s each on 16 vCPUs (AMD EPYC, Intel Xeon).", "RPBE single point on a slab in our DFT code, with a search for lower electronic states, 2 runs (128 to 163 atoms): 96 to 113 s each on 16 vCPUs (AMD EPYC).", "rev-vdW-DF2 force constants of an adsorbate by finite differences in our DFT code, 6 runs (163 atoms): 1,133 to 9,553 s each on 16 vCPUs (AMD EPYC, Intel Xeon)."]}